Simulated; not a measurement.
{"formula": "BaAgRu2O8", "space_group": "C2/m", "property": "Mössbauer parameters", "of": {"nucleus": "99Ru"}, "method": {"name": "r²SCAN", "program": "dft", "known_error": "In our tests its isomer shifts missed 11 measured ones by 0.06 mm/s on average, of a range of 1.9."}, "notes": ["The parameters are for atoms at rest. Velocities are for the γ ray of 89.4 keV. The coupling is eQVzz, for the excited level's tabulated quadrupole moment Q of +231 mb (Stone, IAEA, INDC(NDS)-0833, 2021).", "The hyperfine field rests on the calculated magnetic order, leaves out its orbital and dipolar parts, which can be as large, and isn't given as a value. In our tests on two oxides, with parallel spins, it was 0.9 and 2.9 times the measured one.", "The isomer shift is against Ru metal, from the density at the nucleus by a straight line that is fitted to the measured shifts of 11 sites. Four of those are complex ions, which we calculated in salts of our own choice. We haven't compared this nucleus's calculated couplings with measured ones.", "The gradients are those of the magnetic state, whose order, uneven filling of the orbitals or slight distortion can give a site a gradient or an asymmetry that the structure's symmetry forbids.", "The gradient at Ru depends on how its open d shell is filled, which spin–orbit coupling, left out here, can change. In our tests on four salts of Fe with nearly degenerate d orbitals, the splittings were mostly 1.6 to 3 times too large.", "Where the asymmetry is near 1, the signs and Vzz's axis say little.", "The remaining notes are on the crystal's structure and ground state.", "Without a U, r²SCAN can turn an insulating oxide or halide with moments into a metal.", "r²SCAN can give a metal moments that are too large, or that the real one lacks, and can choose the wrong order."], "caution": "The crystal's structure or ground state is in some doubt; see the notes after the results.", "structure": {"cell": {"a": 8.327, "b": 6.044, "c": 8.076, "beta": 95.94}, "sites": [["Ag", "2a", 0, 0, 0], ["Ba", "2c", 0, 0, 0.5], ["Ru", "4i", 0.3987, 0, 0.2266], ["O", "4i", 0.2656, 0, 0.0459], ["O", "4i", 0.3106, 0, 0.4162], ["O", "8j", -0.0123, 0.2545, 0.7739]], "relaxed_in": "r²SCAN", "starting_structure": "a calculated one from the Alexandria database"}, "values": {"sites": {"Ru": {"isomer_shift_mm_per_s": 0.52, "quadrupole_coupling_mm_per_s": 0.11, "Vzz_1e21_V_per_m2": 1.45, "asymmetry": 0.98, "contact_hyperfine_field_T": null}}}, "ground_state": {"method": "r²SCAN", "program": "dft", "energy_above_hull_meV_per_atom": 92, "magnetic_order": "ferromagnetic", "kind_of_order_is_decided_in_this_method": false}, "notes_on_the_results": {"notes": ["At Ru the asymmetry is so near 1 that the quadrupole coupling and Vzz have no sign.", "At Ru the calculation gives a contact hyperfine field of −21.3 T, counted as positive along the crystal's net spin moment.", "By Löwdin's projections, Ru's d orbitals hold 5.94 electrons, and dxy + dx²−y² − (dxz + dyz)/2 − dz² is −0.06, with z along the axis of Vzz. These counts move charge from anions to cations, so they compare only between sites with like neighbours, and to about 0.03 electron. A positive imbalance makes Vzz more positive, but uneven p orbitals, which aren't counted, often outweigh it.", "The remaining notes are on the crystal's structure and ground state.", "The magnetic order is undecided, since the lowest states are too close to rank with confidence.", "The ground state leaves out spin–orbit coupling, which is strong on Ru, and can change or remove the moments, and with them the order and any gap."]}, "run_times": {"this_property": ["r²SCAN single point with electric field gradients, 2 runs (12 atoms, spin-polarised): 38 s (432 k-points) and 93 s (968 k-points) on 16 vCPUs (AMD EPYC).", "r²SCAN single point (12 atoms, 512 k-points, spin-polarised): 57 s on 16 vCPUs (AMD EPYC).", "Together these used 50 vCPU-minutes."]}}